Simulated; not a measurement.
{"step": "Si3H8* → SiH3SiH2* + SiH3*", "covered_by": "Br*, 10 in the cell, or 7.4 a nm²", "face": "Mo₃Si(110)", "about": "Part of a network of reactions for the thermal atomic layer deposition of Mo3Si on itself. The slab was cut from the crystal at rev-vdW-DF2's lattice (a = 4.891 Å), and is 6.7 Å thick, with its lowest 44% of atoms held and Si outermost. In rev-vdW-DF2 it had the lowest surface energy of 15 endings of 5 low-index faces that aren't polar, each in its smallest cell, at chemical potentials midway between those of the film's equilibria with its two neighbouring solids. In rev-vdW-DF2's tests of this slab with Cl, CO and an adatom, a finer k-mesh than the energies' moved an energy of adsorption by up to 0.008 eV (0.5%), a wider cell (where the site was the same) by 0.005 eV (0.3%), and more held layers by 0.05 eV (3.1%), where the percentages are of those energies' mean size.", "method": "Plane-wave PAW DFT in our DFT code. rev-vdW-DF2 made the structures and vibrations, from starts that learned potentials proposed, and r²SCAN+rVV10, optB88-vdW and RPBE are single points on those structures. optB88-vdW is close kin to rev-vdW-DF2, so their agreement shows little. RPBE has no dispersion, so it binds large fragments too weakly, to the slab and to each other. A star marks what is adsorbed. Energies are electronic, with no zero-point energy unless they say so. PET-MAD ran with D3 dispersion. The slab is Mo48Si24, with its lowest 32 atoms held, in a cell of 1.35 nm² by 27.5 Å, with a dipole correction. Its k-mesh is 2×2 shifted for structures and 3×3 shifted for energies, which are extrapolated from a Gaussian smearing of 0.2 eV. Each energy had a search for lower electronic states. rev-vdW-DF2's also tested for a magnet, and the other methods have spin only where it found one. In a bond or a structure the slab's atoms are marked (s) and the layer's (l), and z is from the slab's highest atom under the layer alone. Atoms count as bonded within 1.22 times the sum of their covalent radii plus 0.1 Å, and hollows of different stacking aren't told apart. Wavenumbers are with the slab held still, so by the reduced mass the stretch of a bond to one of its atoms is too low, by up to about half where that atom is much the lighter. The layer is held still too, so the stretch of a heavy atom's bond to one of its light atoms can be several times too low. The layer's copies are spectators, and whatever the equation names is added to them. Every structure has that same count, which stay whole on the slab but are arranged anew, and its energy is taken against the layer alone, as its own search arranged it, which needn't be the lowest way. What is added can squeeze the spectators into the rest of a small cell, which can cost more than on a wide face at this coverage. Only a metal atom that is added, bare or in a complex, may bond to spectators, and not if one of its ligands is their like. Any other bond to one counts as another species, and so as another step. Whether such a layer would form, or last at a process's temperature, isn't tested here. Each reactant and product is at its lowest found, in a cell of its own with the whole layer. But Si3H8* was sought by landing the free molecule, so a lower form may lie behind a barrier. A path may pass through such a form, and the values still count from the given one.", "the_layer_alone_in_rev-vdW-DF2": {"copies_by_their_bonds": {"Br to 1 Mo and 1 Si": 6, "Br to 1 Mo": 2, "Br to 1 Si": 2}}, "search": "The learned potential PET-MAD began 36 scans and 80 guesses with the bonds half made, tried tops in 64 further arrangements of the spectators, and refined the lowest.", "known_errors": ["Against 15 barriers of small molecules on Ru, Rh, Ir and NiAl, derived from measurements (three are those of functionals that match molecular beams, one of them RPBE), the mean absolute error was 0.41 eV (46% of the mean size) in rev-vdW-DF2, 0.50 (55%) in r²SCAN+rVV10, 0.35 (39%) in optB88-vdW and 0.16 (18%) in RPBE. On average rev-vdW-DF2 put the 7 from the gas 0.56 eV (77%) too low, the 5 splittings on the surface 0.29 eV (31%) too low and the 3 recombinations 0.28 eV (22%) too high. In rev-vdW-DF2, 29 differences between them of over 0.2 eV (0.87 on average) were 58% off, and 86% had the right sign. So rev-vdW-DF2 missed our pass mark (0.2 eV and 25%, with differences under 50% off and 85% right in sign). RPBE met it. Trends between faces are barely tested. No measured case had a halogen, a precursor or a large ligand, or was on Mo or a silicide.", "That check is of clean faces. Among spectators only two values were checked, water's binding among O on Ru and CO's barrier to burning among O on Rh (with 0.44 of a layer, against the measured 0.5), and the mean absolute error was 0.18 eV (20% of the mean size) in rev-vdW-DF2, 0.33 (37%) in r²SCAN+rVV10, 0.18 (21%) in optB88-vdW and 0.27 (30%) in RPBE. These are too few for a pass.", "A lower arrangement may exist. A fragment that is no step's reactant has seldom had such a start.", "Of 161 random states and tops on covered faces, a search twice as long from another seed found one lower by over 0.1 eV for 29 (18%), by 1.12 eV at most, and only a higher one for 25. It found one for 1 of the 2 that had none.", "In 14 random cases with no spin in the narrower cells, VASP's r²SCAN+rVV10 gave the saddles' heights over their two ends within 0.008 eV of this program's on average (1.0% of their mean size), and 0.04 eV at worst."], "outcome": "Its barrier is unknown, which doesn't show that the step is slow. The search with the potential found no path from these reactants to these products. That may mean that the layer leaves it no room or reacts with it, or only that the search failed.", "reaction_energy_eV": {"covered": {"rev-vdW-DF2": 0.66, "r²SCAN+rVV10": 0.61, "optB88-vdW": 0.93, "RPBE": 2.04, "range": "1.43 eV, 135% of their mean size (0.32 eV without RPBE)", "signs": "agree"}, "clean": {"rev-vdW-DF2": -1.11, "r²SCAN+rVV10": -1.31, "optB88-vdW": -0.89, "RPBE": -1.0}}, "notes": ["Si3H8* is bound differently on the clean face (Si to 1 Mo; H to 1 Mo (×3); Si to 2 Mo and 2 Si), so the two faces' values are of unlike states."], "doubts": ["Some of these results are doubtful; see the notes after them."], "notes_on_the_results": {"doubts": ["On PET-MAD 7 of 56 starts of Si3H8* broke up, so it may split where it reaches the slab, as most of those starts put it in a ready hole in the layer. Its state is only the lowest that stayed whole.", "On PET-MAD 9 of 48 starts of Si3H8* on the clean face broke up, so it may split as it lands. Its state is only the lowest that stayed whole.", "In rev-vdW-DF2 1 of 5 starts of SiH3SiH2* didn't stay as they were. The lowest of those bonded to a spectator, or changed or pushed off one, 0.36 eV below the given state, which may be short-lived.", "In rev-vdW-DF2 1 of 5 starts of SiH3* didn't stay as they were. The lowest of those bonded to a spectator, or changed or pushed off one, 0.59 eV below the given state, which may be short-lived."]}, "run_times": ["a search for a fragment's layers with the learned potential PET-MAD (92 atoms): 2,892 s on 16 vCPUs (AMD EPYC).", "anneals by molecular dynamics, and relaxations with a learned potential, and not DFT (82 atoms): 86 s on one shared H100.", "relaxations with a learned potential, and not DFT (82 atoms): 2 s on one shared H100.", "rev-vdW-DF2 relaxation of a slab in our DFT code, 4 runs (82 atoms): 75 to 110 s each on 16 vCPUs (AMD EPYC).", "rev-vdW-DF2 single point on a slab in our DFT code, with a search for lower electronic states (82 atoms): 367 s on 16 vCPUs (AMD EPYC).", "a search for a fragment's poses with the learned potential PET-MAD (83 atoms): 602 s on 16 vCPUs (AMD EPYC).", "a search for a step's saddles with the learned potential PET-MAD, 2 runs (83 to 93 atoms): 1,119 to 1,886 s each on 16 vCPUs (AMD EPYC).", "a search for a fragment's poses among spectators with the learned potential PET-MAD (93 atoms): 1,119 s on 16 vCPUs (AMD EPYC)."]}